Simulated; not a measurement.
{"formula": "Sc3AlO6", "space_group": "R-3", "property": "large polarons", "method": {"name": "r²SCAN, by Fröhlich's model and Feynman's solution of it, from the band masses, the Born charges and the vibrations at Γ", "program": "dft", "known_error": "In our tests on six simple semiconductors and halides, the electrons' coupling lay within 20% of the value that follows from measurements in five (listed by Devreese, arXiv:cond-mat/0004497) and was half of it in CuCl (whose measured phonon we took from memory), and holes, edges of d or f bands and compounds of Pb, Bi or Po weren't tested."}, "notes": ["Masses are in electron masses, at the polar phonons' energy from each band edge, and α is the Fröhlich coupling. The model leaves out short-range forces, which can trap a carrier whatever its α.", "Here k is in the reciprocal vectors of the cell that is given.", "The remaining notes are on the crystal's structure and ground state.", "The gap in r²SCAN is typically 20 to 30% too narrow, by our tests."], "structure": {"cell": {"a": 8.681, "c": 10.099}, "sites": [["Sc", "18f", 0.0422, 0.268, 0.205], ["Al", "3a", 0, 0, 0], ["Al", "3b", 0, 0, 0.5], ["O", "18f", 0.0269, 0.1845, 0.8843], ["O", "18f", 0.0263, 0.202, 0.4011]], "relaxed_in": "r²SCAN", "starting_structure": "a calculated one from the Alexandria database"}, "values": {"electron_frohlich_coupling": 3.89, "electron_polaron_binding_meV": 368, "electron_polaron_mass_m_e": 10, "hole_frohlich_coupling": 3.68, "hole_polaron_binding_meV": 348, "hole_polaron_mass_m_e": null, "mean_longitudinal_polar_phonon_meV": 90}, "ground_state": {"method": "r²SCAN", "program": "dft", "energy_above_hull_meV_per_atom": 0, "magnetic_order": "none"}, "notes_on_the_results": {"notes": ["ε∞ is 4.01 and ε₀ is 13.2, and 1/ε∞ − 1/ε₀, as a mean over directions, is 0.174. The longitudinal polar modes that screen most lie at about 88 meV.", "Electrons, at Γ: the conductivity mass is 4.0, and α uses ⟨√m⟩² = 3.3. Summed over the polar modes, α is 3.89, and with a mean phonon of 90 meV the length √(ħ/2mω) is 3.6 Å. The polaron is bound by 368 meV, and its mass is 10. So heavy a carrier, with so short a length, may really be a small polaron, which this model doesn't describe. Many carriers would lie further from the edge than the band was followed, so the conductivity mass and the polaron's mass are rough. The band is no ellipsoid, and by a rough estimate its warping could change the polaron's mass by a tenth to a fifth.", "Holes, at the zone-boundary point k = (0.5, 0.5, 0): the conductivity mass is 3.1, and α uses ⟨√m⟩² = 2.9. Summed over the polar modes, α is 3.68, and with a mean phonon of 90 meV the length √(ħ/2mω) is 3.8 Å. The polaron is bound by 348 meV, and its mass is 9.1. With the band's anisotropy, the coupling adds to the polaron's mass, to first order, as α = 4.69 would in a round band. By direction and band, the masses run from about 1.1 to 8.8 or more, so one mass stands for them only roughly. So heavy a carrier, with so short a length, may really be a small polaron, which this model doesn't describe. Many carriers would lie further from the edge than the band was followed, so the conductivity mass and the polaron's mass are rough. The band is no ellipsoid, and by a rough estimate its warping could change the polaron's mass by over a fifth. So the polaron's mass counts as no value. Another valley at Γ, 0.06 eV further from the gap, is left out.", "Each band within 0.12 eV of an edge is calculated out to 0.4 Å⁻¹ from it, and interpolated smoothly between the calculated directions. The conductivity mass is from the carriers' mean squared speed in those bands, by Boltzmann's weights. Their kT is set to two fifths of the phonons' energy, so that a parabolic band's current would be carried at that energy.", "For the coupling and the range of masses, a band is taken as a parabola in each direction, which understates α and the polaron's mass where it flattens further out. Where it doesn't reach the phonons' energy, the parabola is fitted where it comes nearest to that, and is rough. In the coupling, a split-off band counts by its Boltzmann factor at 300 K, or is left out if it's over 0.04 eV away and flat in some direction. A polaron's mass is the conductivity mass times the factor that Feynman's whole solution gives for the ellipsoid that best fits its band."]}, "run_times": {"this_property": ["r²SCAN DFPT Γ-point phonons, permittivity and Born charges with their ground state (20 atoms, 54 k-points): 6.2 min on 16 vCPUs (Intel Xeon).", "r²SCAN single point with band energies, 2 runs (20 atoms, 54 k-points): 9 s (bands at 77 k-points) and 16 s (bands at 189 k-points) on 16 vCPUs (Intel Xeon).", "r²SCAN single point with band energies, 3 runs (20 atoms, 54 k-points): from 11 s (bands at 3 k-points) to 50 s (bands at 190 k-points) on 4 vCPUs (Intel Xeon), summing to 73 s.", "Together these used 1.8 vCPU-hours."]}}